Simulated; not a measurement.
{"formula": "CsPb2O4", "space_group": "R3m", "property": "refractive index and optical absorption", "method": {"name": "r²SCAN by independent particles, moved to HSE06's gap, without excitons, local fields, phonons or spin–orbit coupling", "program": "dft", "known_error": "In our tests on 54 crystals with direct gaps over 1.2 eV, it missed the refractive index measured below the gap by 3% on average, while Abbe numbers were about a quarter too high, and absorption near the edge was often only half the measured."}, "notes": ["If p, d or f levels of Pb form a band edge, spin–orbit coupling mixes them, which can brighten a weak or forbidden transition, though not one that parity forbids, and can shrink the spread between polarisations.", "The onsets share the error of HSE06's gap. In our tests on 150 semiconductors to which it gave 1 to 4 eV, HSE06 missed the measured gap by 0.3 eV on average, and was up to about 1 eV too narrow in ionic ones.", "Coordinates of k are in the reciprocal axes of the conventional cell.", "The remaining notes are on the crystal's structure and ground state.", "The gap in r²SCAN is typically 20 to 30% too narrow, by our tests."], "values": {"refractive_index_at_long_wavelengths": 2.04, "electronic_permittivity": 4.17, "refractive_index_at_589_nm": 2.16, "refractive_index_at_589_nm_by_polarisation": {"across c": 2.16, "along c": 2.14}, "birefringence_at_long_wavelengths": 0.033, "birefringence_at_589_nm": 0.017, "abbe_number": 9.4, "onset_of_direct_absorption_at_1_per_μm_eV": 2.8, "onset_above_band_gap_eV": 0.05, "onset_of_direct_absorption_at_10_per_μm_eV": 3.33, "direct_absorption_at_589_nm_per_μm": 0, "efficiency_of_an_ideal_solar_cell_0.5_μm_thick_by_direct_absorption_percent": 6.9}, "structure": {"cell": {"a": 6.797, "c": 21.369}, "sites": [["Cs", "3a", 0, 0, 0], ["Cs", "3a", 0, 0, 0.2728], ["Pb", "3a", 0, 0, 0.5957], ["Pb", "9b", 0.1703, 0.8297, 0.4652], ["O", "3a", 0, 0, 0.4146], ["O", "3a", 0, 0, 0.8568], ["O", "9b", 0.1548, 0.8452, 0.7513], ["O", "9b", 0.1943, 0.8057, 0.1936]], "relaxed_in": "r²SCAN", "starting_structure": "a calculated one from the Alexandria database"}, "ground_state": {"method": "r²SCAN", "program": "dft", "energy_above_hull_meV_per_atom": 68, "magnetic_order": "none"}, "notes_on_the_results": {"notes": ["Every transition is moved up by 0.82 eV, which makes the least direct gap 2.79 eV, as in HSE06. The band gap in HSE06 is 2.75 eV, and without phonons nothing is absorbed between the two.", "The transition across r²SCAN's least direct gap, at the zone-boundary point k = (0, 0, 1.5), is weak: its Kane energy 2|p|²/m is 0.22 eV, as a mean over polarisations (0.33 across c and 0.00 along c). That is summed over the 2 transitions within about 0.03 eV of the lowest. The first transition at that point whose mean Kane energy is 1 eV or more lies 0.82 eV higher.", "Some polarisation reaches 1 per μm at 2.79 eV, and at 2.88 eV all of them do, a spread of 0.09 eV. By axis, it is first reached at 2.79 eV across c and 2.88 eV along c.", "Up to 10 eV, the mean ε₂, smoothed by 0.1 eV, has 5 peaks, of which the lowest in energy and the most prominent are 2.7 at 3.7 eV, 4.2 at 5.4 eV, 5.5 at 6.8 eV and 4.1 at 8.1 eV.", "Sunlight (AM1.5G) offers 3.5 mA/cm² above the band gap of 2.75 eV, of which a film 500 nm thick on a mirror, with no reflection at its front, absorbs 3.1. With only the radiative loss of a perfect absorber with that gap, a film's efficiency would be 6.9%."]}, "run_times": {"this_property": ["HSE06 single point with band energies (14 atoms, 50 k-points, bands at 3 k-points): 41 s on 16 vCPUs (Intel Xeon).", "r²SCAN single point with independent-particle optics (14 atoms, 4×4×4 k-mesh, 116 bands, k·p interpolation between the k-points): 73 s on 4 vCPUs (Intel Xeon).", "r²SCAN single point with independent-particle optics (14 atoms, 4×4×4 k-mesh, 1 k-point for the optics, 23 empty bands): 13 s on 4 vCPUs (AMD EPYC).", "Together these used 17 vCPU-minutes."]}}